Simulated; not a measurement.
{"formula": "KMgF3", "space_group": "Pm-3m", "property": "the electronic permittivity and Born charges in a chosen functional, on the same structure", "method": {"name": "the electrons' response, starting from the crystal as relaxed in r²SCAN", "program": "our DFT code", "settings": {"functional": "r2scan"}, "run_in": "r²SCAN", "as_run": ["Our DFT code calculated the response to a field by perturbation theory in r²SCAN, on the structure from r²SCAN."], "by_quantity": ["birefringence: r²SCAN, on the structure from r²SCAN, of the electrons alone, at long wavelengths; in size", "electronic permittivity: r²SCAN, on the structure from r²SCAN", "refractive index: r²SCAN, on the structure from r²SCAN, of the electrons alone, at long wavelengths"], "in_general": "Perturbation theory in the chosen functional, with no U, gives the electrons' response to a uniform field, with local fields and exchange and correlation. The structure and magnetic order stay the ground state's, so a difference between functionals is the electrons' alone. Against about 20 crystals' measurements, the mean permittivity in PBEsol was typically 10% high, in r²SCAN 4% high and in HSE06 2% off, more at narrow gaps. Our DFT code, or in a repeat VASP, gives the permittivity and the Born charges, and our own scripts impose the crystal's symmetry and the charges' sum rule, and take square roots for the indices."}, "notes": ["Our DFT code calculated the response to a field by perturbation theory in r²SCAN, on the structure from r²SCAN."], "values": {"electronic_permittivity_in_r²SCAN": 2.03, "refractive_index_in_r²SCAN": 1.423, "birefringence_in_r²SCAN": 0}, "structure": {"cell": {"a": 3.981}, "sites": [["K", "1a", 0, 0, 0], ["Mg", "1b", 0.5, 0.5, 0.5], ["F", "3c", 0, 0.5, 0.5]], "relaxed_in": "r²SCAN", "starting_structure": "a measured one from the Crystallography Open Database"}, "notes_on_the_results": {"notes": ["Electronic permittivity ε∞, with the ions held: 2.03. Well below the gap and above the vibrations, the mean gives a refractive index of 1.423.", "Born charges in e, as means over directions: K +1.18, Mg +2.01, F −1.06."]}, "run_times": {"this_calculation": ["Our DFT code, r²SCAN single point (5 atoms, 128 k-points): 1 s on 4 vCPUs (AMD EPYC).", "Our DFT code, r²SCAN DFPT permittivity and Born charges with their ground state (5 atoms, 128 k-points): 5 s on 4 vCPUs (AMD EPYC).", "Together these used 24 vCPU-seconds."]}}